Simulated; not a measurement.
{"title": "On β-ZrF₄(100) with one added ZrF₄ unit, one Zr atom takes 4 OH in exchange for the surface's halide", "sort": "ligand exchange", "process": "A model of a step in thermal atomic layer etching. Materials and reagents are varied systematically, so this pair needn't be a known or workable etch.", "surface": "β-ZrF₄(100) with one added ZrF₄ unit. The reacting atom is the added Zr. As prepared it has 6 F as neighbours, of which 2 F are terminal. But the starting surface here is a rebuilt form that a search found, 0.06 eV below the prepared one in r²SCAN+rVV10, in which the Zr atom has 6 F as neighbours.", "notation": "Each energy is that of its equation's right side less the left, so it's negative where energy is released. What isn't in square brackets is a gas.", "series": [{"series": "On fluorides and fluorinated surfaces, a metal atom takes 4 OH in exchange for the surface's halide", "what_changes": "the surface", "here": "β-ZrF₄(100) with one added ZrF₄ unit"}, {"series": "On β-ZrF₄(100) with one added ZrF₄ unit, one Zr atom takes 4 of an anionic ligand in exchange for the surface's halide", "what_changes": "the ligand", "here": "OH"}, {"series": "On β-ZrF₄(100) with one added ZrF₄ unit, one Zr atom takes one OH after another", "what_changes": "their number", "here": 4}, {"series": "On fluorides and fluorinated surfaces, a metal atom takes as many OH as its valence", "what_changes": "the surface", "here": "β-ZrF₄(100) with one added ZrF₄ unit"}], "method": {"slab": "The slab was cut from the crystal, at r²SCAN+rVV10's lattice, as a stoichiometric and nonpolar one whose ending the learned potential PET-MAD chose. Both its sides were relaxed in r²SCAN+rVV10 before its lowest atoms were held. One formula unit was then put on top, in the lowest place that the potential found, as a model of a rough surface. A search with that potential then led to a lower form of its top, which DFT confirmed and relaxed. For this record DFT relaxed all but the 54 held atoms of the slab's 165 (Zr₃₃F₁₃₂), in a periodic cell of 12.59 by 12.59 Å at 75° (1.54 nm²) that is 35 Å high.", "dft": "Plane-wave PAW DFT in our DFT code, with a cutoff of 570 eV (around which the plane waves fade out), the Γ point alone, Gaussian smearing of 0.02 eV and a dipole correction. Each gas is one molecule in a box, at the same cutoff. Structures were converged on r²SCAN+rVV10's own forces, to 0.03 eV/Å unless a doubt says otherwise, by our optimiser, in which a learned potential only chooses the next point. Each energy is then a single point with a search for lower electronic states, magnetic ones included. The values in HSE06-D3(BJ), rev-vdW-DF2, RPBE and ωB97M-V are such single points on r²SCAN+rVV10's structures, and not those methods' own minima or saddles. RPBE has no dispersion term, so can put a state that dispersion binds, as it does a large adsorbed molecule, far too high.", "search": "Each changed surface was searched with the potential PET-MAD-S 1.6, learned from r²SCAN without spin, with D3(BJ) added, in 432 to 480 relaxations from random starts, short hot dynamics, ligands placed anew and hops of anions. Only forms in which every ligand is whole and bonded to the reacting atom, and no other metal atom has moved by over 1.6 Å, were counted. Those counts include a deeper search, from new starts and with more moves of anions, for the surface with 3 OH on its Zr atom and 3 F fewer, the surface with 4 OH on its Zr atom and 4 F fewer and the surface without its Zr atom and 4 F. The vacancy was also searched without the limit on moves, which gained 0.1 eV at most. More starts were then made from these states' forms and their relatives' (with other ligands, or more or fewer, on this slab or a like one), and most were first relaxed and ranked with a second learned potential. Such a start led DFT to the given form of [the starting surface] and [the surface with 3 OH on its Zr atom and 3 F fewer]. This record's counts and times leave out that ranking, and the starts that weren't kept. Molecules' shapes and spins were searched with the learned potential OrbMol-v2. DFT relaxed the lowest one or few of each, and its own lowest is given. A lower form may exist.", "crystal": "The bulk crystal is ZrF₄ in the space group C2/c, relaxed in r²SCAN+rVV10, with a 3×3×4 mesh of k-points."}, "known_errors": ["This sort missed our check against the temperatures at which chlorosilanes and TiCl₄ begin to etch fluoride powders, which tests only an order. Over 17 cases, the energy of an atom's whole removal from one flat face in r²SCAN+rVV10 put 28 of 38 like pairs (74%) in the measured order, where the mark was 75% and chance gives 50%. Those cases rest on seven slabs, and no other ligand or sort of surface was tested.", "A search with twice the effort and another seed led DFT to a form of one of the changed surfaces over 0.1 eV lower in 11 of 46 repeated cases (by up to 1.33 eV). Those repeats were made without any deeper search. On halides, slabs with 1.5 to 2.1 times the atoms changed 12 cases' energies by 0.076 eV on average (2.1% of their mean size), and by at most 0.22. VASP, on the same structures and where it found the same total moments, changed 26 cases' energies by 0.035 eV on average (1.3% of their mean size), and by at most 0.18. A finer k-mesh changed 24 cases' energies by 0.007 eV on average (0.2% of their mean size), and by at most 0.08.", "With two or more ligands on the atom, one search alone can miss a far lower form. ", "Molecules and crystals passed our check of the changes between like cases, against measured or tabulated enthalpies, which include the vibrations that these energies lack. r²SCAN+rVV10's mean errors, with their shares of the enthalpies' mean size, were 0.17 eV (5%) for 19 sublimations of halides, 0.10 eV (9%) for 13 gaseous dimers and adducts, 0.31 eV (33%) for 9 gas reactions that each exchange two to four F for Cl (half of it from InF₃ alone) and 0.33 eV (35%) for 4 reactions that form gaseous acetylacetonates. In the first two groups its values mostly lie above the enthalpies. On r²SCAN+rVV10's structures the four shares were 4, 8, 50 and 52% in HSE06-D3(BJ); 11, 10, 39 and 46% in rev-vdW-DF2; 43, 42, 41 and 53% in RPBE; 4, 5, 35 and 24% in ωB97M-V.", "Energies are electronic ones, extrapolated to no smearing, with no zero-point, thermal or entropy terms and no spin–orbit coupling. They hold for this slab and coverage, and the slab's size wasn't varied for this case.", "These are differences between minima. No barrier was calculated, nor any decomposition of the ligands, and each gas is the one written molecule, though some would condense or form larger ones."], "values": [{"quantity": "energy to take up the last ligand from its acid", "definition": "[the surface with 3 OH on its Zr atom and 3 F fewer] + H₂O → [the surface with 4 OH on its Zr atom and 4 F fewer] + HF", "eV": {"r²SCAN+rVV10": 0.34, "HSE06-D3(BJ)": 0.31, "rev-vdW-DF2": 0.33, "RPBE": 0.48, "ωB97M-V": 0.32}, "agreement": "The 4 methods with dispersion agree on the sign, and span 0.03 eV, or 9% of r²SCAN+rVV10's value. RPBE, without dispersion, has the same sign as r²SCAN+rVV10."}, {"quantity": "energy for the atom to leave with its ligands", "definition": "[the surface with 4 OH on its Zr atom and 4 F fewer] → [the surface without its Zr atom and 4 F] + Zr(OH)₄", "eV": {"r²SCAN+rVV10": 3.42, "HSE06-D3(BJ)": 2.84, "rev-vdW-DF2": 2.51, "RPBE": 0.02, "ωB97M-V": 3.39}, "agreement": "The 4 methods with dispersion agree on the sign, and span 0.91 eV, or 27% of r²SCAN+rVV10's value."}, {"quantity": "energy for the atom to leave as its plain halide", "definition": "[the starting surface] → [the surface without its Zr atom and 4 F] + ZrF₄", "eV": {"r²SCAN+rVV10": 2.1, "HSE06-D3(BJ)": 1.54, "rev-vdW-DF2": 1.21, "RPBE": -0.87, "ωB97M-V": 2.12}, "agreement": "The 4 methods with dispersion agree on the sign, and span 0.91 eV, or 43% of r²SCAN+rVV10's value. RPBE, without dispersion, has the opposite sign to r²SCAN+rVV10."}, {"quantity": "energy of the whole removal from this site", "definition": "[the starting surface] + 4 H₂O → [the surface without its Zr atom and 4 F] + Zr(OH)₄ + 4 HF", "eV": {"r²SCAN+rVV10": 4.49, "HSE06-D3(BJ)": 3.77, "rev-vdW-DF2": 3.51, "RPBE": 1.63, "ωB97M-V": 4.35}, "agreement": "The 4 methods with dispersion agree on the sign, and span 0.98 eV, or 22% of r²SCAN+rVV10's value. RPBE, without dispersion, has the same sign as r²SCAN+rVV10."}, {"quantity": "energy of the whole removal from the bulk crystal", "definition": "[one Zr atom's share of the bulk crystal] + 4 H₂O → Zr(OH)₄ + 4 HF", "eV": {"r²SCAN+rVV10": 4.98, "HSE06-D3(BJ)": 4.52, "rev-vdW-DF2": 4.19, "RPBE": 2.87, "ωB97M-V": 4.85}, "agreement": "The 4 methods with dispersion agree on the sign, and span 0.79 eV, or 16% of r²SCAN+rVV10's value. RPBE, without dispersion, has the same sign as r²SCAN+rVV10."}], "notes": ["HSE06-D3(BJ), rev-vdW-DF2 and above all RPBE put the prepared surface below the rebuilt one, which shifts their values wherever only one side is rebuilt.", "With 3 OH, 1 of the surface's own F has gone to a new site, and that state's energy includes this, on which the methods can differ much.", "With 4 OH, 1 of the surface's own F has gone to a new site, and that state's energy includes this, on which the methods can differ much."], "states": {"about": "All of these are r²SCAN+rVV10's, unless a key names another method. An atom's number is its place in the cell, and a bonded neighbour is any atom within about 1.3 times the sum of the covalent radii. A slab's gap and edges are those of the whole thin slab at its k-points, surface states and underside included, so they aren't the material's own. Where a molecule has no bound empty level, its LUMO is a state of its box. The dipole is the whole cell's, and is positive where its positive end is on top. Numbers differ from state to state. Positions are those of the reacting atom, its ligands and their bonded neighbours, or of the atoms around a vacancy, with the vacuum along +z.", "each": [{"state": "the starting surface", "formula": "Zr₃₃F₁₃₂", "other_starts_relaxed_by_dft_lie_higher_by_eV": [0.06], "bonded_neighbours_Å": {"Zr161": "F164 1.88, F146 2.00, F165 2.04, F162 2.07, F141 2.07, F163 2.08"}, "bonds_that_tie_it_to_the_surface_Å": {"Zr161": [2.0, 2.04, 2.07, 2.07, 2.08]}, "bader_charges_e": {"Zr161": 2.88}, "gap_eV": {"r²SCAN+rVV10": 5.35, "HSE06-D3(BJ)": 6.89}, "band_edges_from_the_vacuum_eV": {"r²SCAN+rVV10": {"highest_filled": -10.2, "lowest_empty": -4.84}, "HSE06-D3(BJ)": {"highest_filled": -11.37, "lowest_empty": -4.48}}, "dipole_e_Å": 0.36, "positions_Å": "F141 9.02 8.54 17.37; F146 10.94 7.50 18.76; Zr161 9.47 8.69 19.39; F162 7.69 9.72 19.18; F163 10.50 10.39 18.79; F164 9.75 8.88 21.24; F165 8.31 7.00 19.41"}, {"state": "the surface with 3 OH on its Zr atom and 3 F fewer", "formula": "Zr₃₃H₃O₃F₁₂₉", "other_starts_relaxed_by_dft_lie_higher_by_eV": [0.04, 0.06, 0.15, 0.3], "bonded_neighbours_Å": {"Zr160": "F162 1.89, F146 2.11, F141 2.14, O167 2.05, O163 2.10, O165 2.16"}, "bonds_that_tie_it_to_the_surface_Å": {"Zr160": [2.11, 2.14]}, "ligands'_bonds_to_metal_atoms_Å": ["OH: O163–Zr30 2.20, O163–Zr160 2.10", "OH: O165–Zr26 2.16, O165–Zr160 2.16", "OH: O167–Zr23 2.22, O167–Zr160 2.05"], "rise_from_its_starting_place_Å": -0.07, "bader_charges_e": {"Zr160": 2.82, "O163": -1.26, "O165": -1.29, "O167": -1.26, "sum over the ligands": -1.91}, "gap_eV": {"r²SCAN+rVV10": 5.04, "HSE06-D3(BJ)": 6.41}, "dipole_e_Å": 0.79}, {"state": "the surface with 4 OH on its Zr atom and 4 F fewer", "formula": "Zr₃₃H₄O₄F₁₂₈", "other_starts_relaxed_by_dft_lie_higher_by_eV": [0.05, 0.08, 0.08, 0.27, 0.27, 0.38], "bonded_neighbours_Å": {"Zr159": "F161 1.89, F145 2.11, O168 2.07, O162 2.09, O166 2.16, O164 2.19"}, "bonds_that_tie_it_to_the_surface_Å": {"Zr159": [2.11]}, "ligands'_bonds_to_metal_atoms_Å": ["OH: O162–Zr30 2.21, O162–Zr159 2.09", "OH: O164–Zr26 2.14, O164–Zr159 2.19", "OH: O166–Zr21 2.14, O166–Zr159 2.16", "OH: O168–Zr23 2.24, O168–Zr159 2.07"], "rise_from_its_starting_place_Å": -0.06, "bader_charges_e": {"Zr159": 2.8, "O162": -1.26, "O164": -1.28, "O166": -1.27, "O168": -1.27, "sum over the ligands": -2.58}, "gap_eV": {"r²SCAN+rVV10": 5.03, "HSE06-D3(BJ)": 6.39}, "band_edges_from_the_vacuum_eV": {"r²SCAN+rVV10": {"highest_filled": -9.33, "lowest_empty": -4.29}, "HSE06-D3(BJ)": {"highest_filled": -10.31, "lowest_empty": -3.92}}, "dipole_e_Å": 0.81, "positions_Å": "Zr21 5.99 9.70 17.94; Zr23 11.24 11.22 17.15; Zr26 12.43 7.20 16.96; Zr30 7.40 5.90 17.78; F145 8.94 7.68 17.44; Zr159 9.55 8.41 19.33; F161 9.80 8.41 21.20; O162 8.24 6.80 19.61; H163 7.95 6.41 20.43; O164 11.35 7.28 18.81; H165 11.37 6.40 19.23; O166 7.86 9.72 18.98; H167 8.24 10.62 18.95; O168 10.48 10.24 19.01; H169 10.86 10.79 19.70"}, {"state": "H₂O", "formula": "H₂O", "bonded_neighbours_Å": {"H1": "O2 0.96"}, "bader_charges_e": {"H1": 0.57, "O2": -1.14}}, {"state": "HF", "formula": "HF", "bonded_neighbours_Å": {"H1": "F2 0.92"}, "bader_charges_e": {"H1": 0.72, "F2": -0.72}}, {"state": "the surface without its Zr atom and 4 F", "formula": "Zr₃₂F₁₂₈", "other_starts_relaxed_by_dft_lie_higher_by_eV": [0.28], "bonded_neighbours_Å": {"F141": "Zr21 1.88", "F160": "Zr23 1.87", "Zr21": "F141 1.88, F142 1.91, F114 2.12, F111 2.14, F127 2.17, F110 2.21, F128 2.25", "Zr30": "F147 1.87, F128 2.02, F117 2.04, F134 2.04, F139 2.05, F109 2.12", "Zr26": "F148 1.87, F118 2.07, F122 2.08, F120 2.08, F125 2.10, F126 2.15, F121 2.20", "Zr22": "8 F at 2.07 to 2.14"}, "gap_eV": {"r²SCAN+rVV10": 5.56, "HSE06-D3(BJ)": 7.06}, "dipole_e_Å": 0.02, "positions_Å": "Zr21 5.99 9.62 17.95; Zr22 8.85 8.41 15.14; Zr26 12.36 7.21 17.04; Zr30 7.30 5.73 17.91; F141 6.92 10.15 19.50; F160 11.33 11.30 18.92"}, {"state": "Zr(OH)₄", "formula": "ZrH₄O₄", "bonded_neighbours_Å": {"Zr1": "O2 1.94, O4 1.94, O6 1.94, O8 1.94"}, "bader_charges_e": {"Zr1": 2.67, "O2": -1.27, "O4": -1.27, "O6": -1.27, "O8": -1.27}, "homo_lumo_gap_eV": {"r²SCAN+rVV10": 6.84, "HSE06-D3(BJ)": 7.51}, "positions_Å": "Zr1 8.18 8.21 8.42; O2 6.84 6.81 8.40; H3 6.18 6.27 8.83; O4 9.94 7.40 8.26; H5 10.74 7.24 7.77; O6 7.88 9.42 6.93; H7 7.35 9.73 6.20; O8 8.07 9.20 10.09; H9 8.52 9.55 10.85"}, {"state": "ZrF₄", "formula": "ZrF₄", "bonded_neighbours_Å": {"Zr1": "F5 1.90, F3 1.90, F2 1.90, F4 1.90"}, "bader_charges_e": {"Zr1": 2.75, "F5": -0.69}}]}, "run_times": ["r²SCAN+rVV10 relaxation in our DFT code, with the learned potential PET-MAD choosing the steps, 18 runs (160 to 169 atoms): 61 to 252 s each on 16 vCPUs (AMD EPYC, AMD EPYC 9755, Intel Xeon).", "r²SCAN+rVV10 single point in our DFT code, with a search for lower electronic states, 18 runs (160 to 169 atoms): 142 to 462 s each on 16 vCPUs (AMD EPYC, AMD EPYC 9755, Intel Xeon, Intel Xeon 6975P-C).", "search for low forms with the learned potential PET-MAD and D3(BJ), 11 runs (160 to 169 atoms): 2,560 to 5,499 s each on 16 vCPUs (AMD EPYC, Intel Xeon).", "search for low forms with the learned potential PET-MAD and D3(BJ) (165 atoms): 3,458 s on 32 vCPUs (AMD EPYC).", "rev-vdW-DF2 single point in our DFT code, with a search for lower electronic states, 5 runs (160 to 169 atoms): 79 to 187 s each on 16 vCPUs (AMD EPYC, AMD EPYC 9755).", "RPBE single point in our DFT code, with a search for lower electronic states, 5 runs (160 to 169 atoms): 77 to 164 s each on 16 vCPUs (AMD EPYC, AMD EPYC 9755).", "HSE06-D3(BJ) single point in our DFT code, with a search for lower electronic states, 3 runs (165 to 169 atoms): 23 to 30 s each on one H100.", "ωB97M-V single point in our DFT code, with a search for lower electronic states, 3 runs (165 to 169 atoms): 76 to 83 s each on one H100.", "search for a molecule's low forms with the learned potential OrbMol-v2, 4 runs (2 to 9 atoms): 8 to 26 s each on 8 vCPUs (AMD EPYC, Intel Xeon).", "r²SCAN+rVV10 relaxation of a molecule in our DFT code, with the learned potential OrbMol-v2 choosing the steps, 4 runs (2 to 9 atoms): 12 to 177 s each on 16 vCPUs (AMD EPYC, Intel Xeon).", "r²SCAN+rVV10 single point of a molecule in our DFT code, with a search for lower electronic states, 4 runs (2 to 9 atoms): 32 to 137 s each on 8 vCPUs (AMD EPYC, Intel Xeon).", "rev-vdW-DF2 single point of a molecule in our DFT code, with a search for lower electronic states, 4 runs (2 to 9 atoms): 18 to 36 s each on 8 vCPUs (AMD EPYC).", "RPBE single point of a molecule in our DFT code, with a search for lower electronic states, 4 runs (2 to 9 atoms): 9 to 22 s each on 8 vCPUs (AMD EPYC).", "HSE06-D3(BJ) single point of a molecule in our DFT code, with a search for lower electronic states, 2 runs (2 to 3 atoms): 19 to 20 s each on 8 vCPUs (AMD EPYC).", "ωB97M-V single point of a molecule in our DFT code, with a search for lower electronic states, 2 runs (2 to 3 atoms): 66 s each on 8 vCPUs (AMD EPYC).", "HSE06-D3(BJ) single point in our DFT code, with a search for lower electronic states, 2 runs (160 atoms): 21 to 22 s each on one H200.", "ωB97M-V single point in our DFT code, with a search for lower electronic states, 2 runs (160 atoms): 59 to 61 s each on one H200.", "HSE06-D3(BJ) single point of a molecule in our DFT code, with a search for lower electronic states (9 atoms): 9 s on one H100.", "ωB97M-V single point of a molecule in our DFT code, with a search for lower electronic states (9 atoms): 16 s on one H100.", "HSE06-D3(BJ) single point of a molecule in our DFT code, with a search for lower electronic states (5 atoms): 12 s on one H200.", "ωB97M-V single point of a molecule in our DFT code, with a search for lower electronic states (5 atoms): 14 s on one H200.", "r²SCAN+rVV10 single point of the bulk crystal in our DFT code, with a search for lower electronic states (30 atoms): 18 s on 16 vCPUs (AMD EPYC).", "rev-vdW-DF2 single point of the bulk crystal in our DFT code, with a search for lower electronic states (30 atoms): 11 s on 16 vCPUs (AMD EPYC).", "RPBE single point of the bulk crystal in our DFT code, with a search for lower electronic states (30 atoms): 10 s on 16 vCPUs (AMD EPYC).", "HSE06-D3(BJ) single point of the bulk crystal in our DFT code, with a search for lower electronic states (30 atoms): 23 s on one H200.", "ωB97M-V single point of the bulk crystal in our DFT code, with a search for lower electronic states (30 atoms): 36 s on one H200."]}